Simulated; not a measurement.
{"formula": "MnAlSi", "space_group": "I4mm", "property": "point defect", "of": {"defect": "In on Si's site"}, "method": {"name": "r²SCAN supercell at one k-point, searched from several starting structures in PBEsol, corrected for its size, and set against HSE06's band edges", "program": "VASP 6.6.1, with our DFT code for the band edges and the permittivity, and pydefect 0.10.1 for the correction", "known_error": "Twenty-four acceptors' levels were 0.26 eV from measured ones on average, and mostly too deep; formation energies were 0.5 eV off for Schottky and Frenkel pairs, nearly all in halides, and a like calculation of neutral oxygen vacancies was 0.8 eV off."}, "notes": ["Charges from +1 to −1 were calculated, in a supercell of 60 atoms whose images lie 9.5 Å apart. There, at one mean-value k-point, away from Γ, VASP relaxed eight defect structures with PBEsol, and then, with r²SCAN, the best at each charge that the defect held. A relaxation stops, often at its first step in the second functional, once it is predicted to gain under 4 meV more in the first or 8 meV in the second, and that gain is counted. One that runs out of steps may have up to 50 meV left. The size correction (after Kumagai and Oba) uses a static permittivity of 37 to 43 by axis.", "Only the nearest neighbours are listed, so longer bonds may be left out.", "The remaining notes are on the crystal's structure and ground state.", "In an intermetallic compound, boride, carbide or silicide of a transition metal, the gap in r²SCAN can be too wide as well as too narrow."], "values": {"host_band_gap_eV": 2.04, "stable_charges": [0, -1], "transition_levels": [{"charges": "0/-1", "above_valence_band_eV": 0.01, "below_conduction_band_eV": 2.03, "kind": "shallow acceptor"}], "formation_energy_with_fermi_level_at_valence_band_top_eV": {"0": 3.35, "-1": 3.36}, "formation_energy_with_fermi_level_in_mid_gap_eV": 2.34, "growth_for_these_energies": {"favours_the_defect": "most", "chemical_potentials_from_elements_at_0_K_eV": {"In": 0.0, "Si": -0.22}, "in_equilibrium_with": ["elemental In", "solid MnAl from the Materials Project"]}}, "structure": {"cell": {"a": 2.998, "c": 7.925}, "sites": [["Mn", "2a", 0, 0, 0], ["Al", "2a", 0, 0, 0.3272], ["Si", "2a", 0, 0, 0.6419]], "relaxed_in": "r²SCAN", "starting_structure": "a calculated one from the Alexandria database"}, "ground_state": {"method": "r²SCAN", "program": "our DFT code", "energy_above_hull_meV_per_atom": 30, "magnetic_order": "none"}, "notes_on_the_results": {"notes": ["Aligned by the mean electrostatic potential, HSE06's valence-band top lies 0.72 eV below r²SCAN's, and its conduction-band bottom 0.46 eV above r²SCAN's, whose gap is 0.87 eV with the supercell's settings. Unless it is said below, a deep level stays put while those edges move, so its depth changes by that edge's shift.", "The level (0/−1) is shallow: no deeper state of its hole was found by a search that began in PBEsol, and a hydrogen-like model with a calculated band mass of 1.1 free-electron masses binds it by under 0.01 eV.", "At a charge of −1, it has 5 Mn at 2.57 to 2.76 Å, 5 Al at 2.62 Å and 4 Si at 3.00 Å, where Si had 5 Mn at 2.40 to 2.84 Å, 5 Al at 2.49 to 2.58 Å and 4 Si at 3.00 Å.", "The remaining notes are on the crystal's structure and ground state.", "The crystal lies 30 meV per atom above another structure of this formula, one from our own calculations in space group P4/nmm."]}, "run_times": {"this_property": ["Our DFT code, r²SCAN single point (3 atoms, 243 k-points): 5 s on 4 vCPUs (AMD EPYC).", "Our DFT code, HSE06 single point with band energies (3 atoms, 512 k-points, bands at 5 k-points): 7.5 min on 16 vCPUs (AMD EPYC).", "Our DFT code, r²SCAN single point with band energies (3 atoms, 512 k-points, bands at 4 k-points): 5 s on 4 vCPUs (AMD EPYC).", "Our DFT code, r²SCAN DFPT Γ-point phonons, permittivity and Born charges with their ground state (3 atoms, 800 k-points, further k-points of its own for the field's response): 6 s on 16 vCPUs (AMD EPYC).", "pydefect, finite-size charge corrections, 7 runs: 2 to 3 s each on 4 vCPUs (AMD EPYC), summing to 18 s.", "Its runs, timed or not, include those on the perfect crystal, and any on an element, but not those behind its hull of competing phases."]}}